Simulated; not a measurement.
{"formula": "Co3Ni", "space_group": "Imm2", "property": "magnetic moments under pressure", "method": {"name": "r²SCAN, from cells of slightly less and more volume with the shape and atoms relaxed, at 0 K", "program": "dft", "known_error": "In our tests of r²SCAN on three strongly magnetic metals, the net moment's fall with pressure was within 12% of the measured one in two of them, but three times too small in YFe₂, and in 29 crystals whose d ln m/d ln V was 1 or more, another meta-GGA found no magnetic order in half, and typically differed by a factor of two in the rest."}, "notes": ["The remaining notes are on the crystal's structure and ground state.", "r²SCAN puts the magnetic metals Cr, Fe and Co too low in energy beside many of their compounds, so one that has been made can seem unstable, most of all where that element is among its competing phases.", "r²SCAN can give a metal moments that are too large, or that the real one lacks, and can choose the wrong order."], "caution": "The crystal's structure or ground state is in some doubt; see the notes after the results.", "values": {"log_moment_slope_with_log_volume": 0.52, "hydrostatic_bulk_modulus_GPa": 223}, "structure": {"cell": {"a": 2.448, "b": 8.028, "c": 4.326}, "sites": [["Co", "2a", 0, 0, 0], ["Co", "4d", 0, 0.2492, 0.3263], ["Ni", "2b", 0, 0.5, 1.0002]], "relaxed_in": "r²SCAN", "starting_structure": "a calculated one from the Alexandria database"}, "ground_state": {"method": "r²SCAN", "program": "dft", "energy_above_hull_meV_per_atom": 28, "magnetic_order": "ferromagnetic"}, "notes_on_the_results": {"notes": ["With 2% less and more volume (steps of 0.02 in ln V), and the shape and atoms relaxed, in the same magnetic order, the pressure changes by +4.67 and −4.23 GPa, which is a bulk modulus of 223 GPa. Each 1% of volume changes a by 0.28%, b by 0.35% and c by 0.37%.", "The integral of the spin density's size, which is 1.82 μB per atom, changes by −1.05% when squeezed and by +1.04% when stretched, so d ln m/d ln V is 0.52. The net moment changes by −0.055 and +0.055 μB per formula unit.", "The remaining notes are on the crystal's structure and ground state.", "The crystal lies 28 meV per atom above another structure of this formula, one from the Materials Project in space group P6_3/mmc."]}, "run_times": {"this_property": ["r²SCAN relaxation in a fixed cell, 6 runs (4 atoms, 5,184 k-points, spin-polarised): from 55 s (3 steps) to 2.2 min (4 steps) on 16 vCPUs (Intel Xeon), summing to 7.8 min."]}}